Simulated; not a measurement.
{"reaction": "Zr(NEtMe)(OMe)3 → Zr(OMe)3 + NEtMe", "what": "Loss of NEtMe from (ethylmethylamido)trimethoxozirconium as a radical, in the gas", "ligands": {"NEtMe": "ethylmethylamido", "OMe": "methoxo"}, "about": "Each species is calculated as one uncharged molecule in vacuum, in its lowest form found, whatever its form in a real solid, liquid or vapour. Molecules are chosen to fill series, and some have never been made.", "series": ["Loss of NEtMe from M(NEtMe)(OMe)3 as a radical, in the gas", "Loss of X from Zr(OMe)3X as a radical, in the gas", "Loss of NEtMe from Zr(NEtMe)Z3 as a radical, in the gas"], "method": {"program": "The DFT code, in Gaussian basis sets, with all electrons and scalar relativity (X2C).", "structures": "Shapes, conformers and spins were searched with the learned potential OrbMol-v2. The lowest few of each spin were then relaxed in PBE0-D3(BJ), which also gave the harmonic vibrations. That used x2c-TZVPPall on C and H, and the energies' basis on other atoms.", "energies": "Single points on those structures, each with a search for lower electronic states, in x2c-TZVPPall (quadruple zeta from K on) with added diffuse functions, and with no counterpoise correction. Open shells are unrestricted, and so is a singlet where that lowers it. Each species has the spin that is lowest in ωB97M-V, which is the main method. ωB97M(2) is a double hybrid. Its second-order term can fail badly for a partly filled d shell, above all in the first row.", "CCSD(T)": "On restricted Hartree–Fock orbitals, in x2c-TZVPPall, plus MP2's change on going to x2c-QZVPPall with added diffuse functions. Hf to Hg instead have cc-pwCVTZ-PP and cc-pwCVQZ-PP, with core potentials. The valence is correlated, with any shells just under it, and the rest is frozen. It isn't extrapolated to a complete basis.", "thermal_terms": "An ideal gas at 1 bar, of rigid rotors with PBE0-D3(BJ)'s unscaled harmonic vibrations. The entropy of modes under about 100 cm⁻¹ is damped by Grimme's formula. Only one conformer counts, so entropies and free energies of floppy molecules are rough. All the methods share these terms, and the spin–orbit shift.", "charges_and_bond_orders": "Intrinsic charges and spin populations come from the DFT code's own form of intrinsic atomic orbitals, and bond orders are Wiberg–Mayer indices in similar orbitals.", "spin_orbit_coupling": "Its shift is that of self-consistent two-component PBE0, in a triple-zeta basis with spin–orbit core potentials on heavy atoms. A light degenerate radical has its first-order lowering instead, and a free F, Cl or Br atom has its hydride's shift plus that lowering (an atom's from the DFT code's built-in PBE atom)."}, "check_against_measurements": "This reaction counts as unchecked, as the check had too few cases like it. On 30 measured transition metals' bond enthalpies (nearly all to F, Cl or methyl, and none of them to Zr or Hf), ωB97M-V is off by a mean of 18 kJ/mol (4.8%), and passes the marks that were set beforehand.", "check_of_the_search": "Of 139 random reactions that were searched again, with 2.5 times the effort and other random starts, 0 of 263 species and 2 of 32 saddles came out over 4 kJ/mol lower. The largest fall in a barrier was 41 kJ/mol (13%). The reaction enthalpies moved by a mean of 0.1 kJ/mol (0.04%). That leaves out 1 whose repeat hadn't ended.", "products_less_reactants": {"enthalpy_at_298_K_kJ_per_mol": {"ωB97M-V": 353.8, "PBE0-D3(BJ)": 340.6, "r²SCAN-D4": 330.2, "ωB97M(2)": 356.6, "CCSD(T)": 360.2}, "agreement": "The 5 values agree on its sign. They span 30 kJ/mol, or 8% of ωB97M-V's.", "its_parts_kJ_per_mol": {"ωB97M-V electronic energy": 363.5, "spin–orbit shift": 0.0, "PBE0-D3(BJ) zero-point energy": -10.6, "heating to 298 K": 0.9}, "PBE0-D3(BJ)_entropy_at_298_K_J_per_mol_K": 197, "ωB97M-V_Gibbs_energy_at_1_bar_kJ_per_mol": {"298 K": 295, "500 K": 253, "700 K": 211}, "D3(BJ)_dispersion's_part_of_PBE0's_value_kJ_per_mol": 19.9}, "the_broken_bond_in_PBE0-D3(BJ)": {"ligand": "NEtMe", "distances_Å": {"Zr–N": 2.056}, "bond_order": 0.92, "relaxed_force_constant_N_per_m": 278, "ligand's_intrinsic_charge_e": -0.36, "ligand's_Bader_charge_e": -0.59, "electronic_energy_to_part_the_unrelaxed_fragments_kJ_per_mol": 379, "their_relaxation_afterwards_kJ_per_mol": {"the rest": -28, "the ligand": -1}}, "ceilings_on_the_rate": {"method": "A rough ceiling, as no path was searched: the equilibrium constant, times the rate at which the two products would rejoin if every collision of hard spheres 5 Å across did so, and at most kT/h. A barrier to rejoining, a change of spin or the need to line up makes the real rate lower, perhaps by powers of ten. It's the forward rate alone, in the high-pressure limit, so a small molecule at a reactor's pressure can be far slower, and a surface far faster. The rates aren't checked against measurements, and an error of 10 kJ/mol changes one 8-fold at 300 °C. The methods share their entropies, whose error can be tenfold too, and isn't in the spread.", "200 °C": {"log10_of_the_rate_per_s": {"ωB97M-V": -18.8, "PBE0-D3(BJ)": -17.3, "r²SCAN-D4": -16.2, "ωB97M(2)": -19.1, "CCSD(T)": -19.5}, "spread_across_methods_in_powers_of_ten": 3.3, "in_ωB97M-V": {"set_by": "the products' parting", "ΔH_kJ_per_mol": 352, "log10_of_the_prefactor_of_exp(−ΔH/RT)_per_s": 20.1}}, "300 °C": {"log10_of_the_rate_per_s": {"ωB97M-V": -12.0, "PBE0-D3(BJ)": -10.7, "r²SCAN-D4": -9.8, "ωB97M(2)": -12.2, "CCSD(T)": -12.5}, "spread_across_methods_in_powers_of_ten": 2.7, "in_ωB97M-V": {"set_by": "the products' parting", "ΔH_kJ_per_mol": 351, "log10_of_the_prefactor_of_exp(−ΔH/RT)_per_s": 20.0}}, "400 °C": {"log10_of_the_rate_per_s": {"ωB97M-V": -7.2, "PBE0-D3(BJ)": -6.1, "r²SCAN-D4": -5.3, "ωB97M(2)": -7.4, "CCSD(T)": -7.6}, "spread_across_methods_in_powers_of_ten": 2.3, "in_ωB97M-V": {"set_by": "the products' parting", "ΔH_kJ_per_mol": 350, "log10_of_the_prefactor_of_exp(−ΔH/RT)_per_s": 20.0}}}, "species": [{"species": "Zr(NEtMe)(OMe)3", "name": "(ethylmethylamido)trimethoxozirconium", "formula": "C6H17NO3Zr", "spin": "singlet", "starts_relaxed": {"by the learned potential": 40, "by DFT, until clearly higher": 3}, "in_PBE0-D3(BJ)": {"bonds_to_the_centre": [{"ligand": "NEtMe", "count": 1, "distances_Å": {"Zr–N": 2.056}, "bond_order": 0.92, "relaxed_force_constant_N_per_m": 278, "ligand's_intrinsic_charge_e": -0.36}, {"ligand": "OMe", "count": 3, "distances_Å": {"Zr–O": 1.932}, "bond_order": 0.93, "relaxed_force_constant_N_per_m": 359, "ligand's_intrinsic_charge_e": -0.41}], "angles_degrees": {"N–Zr–O": [105, 110], "O–Zr–O": [109, 111]}, "centre's_charge_e": {"intrinsic": 1.56, "Bader": 2.58}, "dipole_moment_D": 0.4, "highest_filled_level_eV": -5.86, "orbital_gap_eV": 5.61, "zero_point_energy_kJ_per_mol": 612.9, "entropy_at_298_K_J_per_mol_K": 587, "strongest_harmonic_infrared_bands_[cm⁻¹,km/mol]": [[528, 191], [1209, 1301], [1244, 262], [2966, 246], [2996, 318]], "atoms_Å": "Zr 0.000 0.000 0.000; C -1.227 -1.940 2.257; C -2.328 -1.650 1.256; N -1.891 -0.785 0.188; C -2.954 -0.521 -0.752; H -1.587 -2.595 3.051; H -0.867 -1.020 2.727; H -0.378 -2.438 1.779; H -2.699 -2.602 0.842; H -3.184 -1.197 1.781; H -3.812 -0.031 -0.268; H -2.610 0.133 -1.556; H -3.328 -1.447 -1.213; C 0.655 1.760 2.725; O 0.428 1.092 1.535; H 0.421 2.826 2.626; H 1.703 1.669 3.031; H 0.031 1.353 3.530; C 0.264 1.876 -2.686; O -0.043 1.056 -1.610; H 1.056 1.437 -3.301; H 0.599 2.862 -2.347; H -0.618 2.017 -3.320; C 2.156 -2.509 -0.111; O 1.306 -1.417 -0.133; H 1.704 -3.351 0.426; H 3.100 -2.260 0.386; H 2.387 -2.844 -1.128"}}, {"species": "Zr(OMe)3", "name": "trimethoxozirconium", "formula": "C3H9O3Zr", "spin": "doublet", "⟨S²⟩_in_ωB97M-V": 0.751, "starts_relaxed": {"by the learned potential": 32, "by DFT, until clearly higher": 1}, "in_PBE0-D3(BJ)": {"bonds_to_the_centre": [{"ligand": "OMe", "count": 3, "distances_Å": {"Zr–O": 1.922}, "bond_order": 0.99, "relaxed_force_constant_N_per_m": 376, "ligand's_intrinsic_charge_e": -0.39}], "angles_degrees": {"O–Zr–O": [120]}, "centre's_charge_e": {"intrinsic": 1.18, "Bader": 2.04}, "centre's_intrinsic_spin_population": 1.05, "dipole_moment_D": 0.02, "highest_filled_level_eV": -4.37, "orbital_gap_eV": 3.2, "zero_point_energy_kJ_per_mol": 324.6, "entropy_at_298_K_J_per_mol_K": 470, "strongest_harmonic_infrared_bands_[cm⁻¹,km/mol]": [[526, 232], [1181, 38], [1207, 1422], [3007, 354], [3076, 207]], "atoms_Å": "Zr 0.000 0.000 0.000; C -3.122 -0.926 0.592; O -1.811 -0.550 0.332; H -3.511 -0.404 1.472; H -3.182 -2.003 0.779; H -3.768 -0.691 -0.260; C 1.461 -0.836 -2.849; O 0.862 -0.477 -1.650; H 1.580 0.039 -3.496; H 0.855 -1.576 -3.383; H 2.452 -1.267 -2.674; C 1.647 1.797 2.238; O 0.945 1.039 1.312; H 1.871 1.204 3.130; H 1.061 2.669 2.547; H 2.593 2.152 1.817"}}, {"species": "NEtMe", "name": "ethylmethylaminyl radical", "formula": "C3H8N", "smiles": "CC[N]C", "spin": "doublet", "⟨S²⟩_in_ωB97M-V": 0.754}], "run_times": ["search over shapes, conformers and spins, with the learned potential OrbMol-v2, 3 runs (12 to 28 atoms): 22 to 309 s each on 4 vCPUs (AMD EPYC, Intel Xeon).", "PBE0-D3(BJ) relaxations and vibrations, in the DFT code (28 atoms): 549 s on 16 vCPUs (AMD EPYC).", "single points in four functionals, with PBE0's charges and bond orders, in the DFT code (28 atoms): 170 s on 16 vCPUs (AMD EPYC).", "PBE0-D3(BJ) relaxations and vibrations, in the DFT code (16 atoms): 295 s on 8 vCPUs (AMD EPYC).", "single points in four functionals, with PBE0's charges and bond orders, in the DFT code (16 atoms): 196 s on 8 vCPUs (AMD EPYC).", "PBE0-D3(BJ) relaxations and vibrations, in the DFT code (12 atoms): 32 s on 4 vCPUs (AMD EPYC).", "single points in four functionals, with PBE0's charges and bond orders, in the DFT code (12 atoms): 47 s on 4 vCPUs (AMD EPYC).", "PBE0 single points without and with spin–orbit coupling, in the DFT code (28 atoms): 27 s on 8 vCPUs (AMD EPYC).", "CCSD(T) in a triple-zeta basis, and MP2 in a quadruple-zeta one, in the DFT code (28 atoms): 55 s on one H200.", "PBE0 single points without and with spin–orbit coupling, in the DFT code, 2 runs (12 to 16 atoms): 33 to 193 s each on 4 vCPUs (AMD EPYC).", "CCSD(T) in a triple-zeta basis, and MP2 in a quadruple-zeta one, in the DFT code, in which at least one calculation stopped for want of memory (16 atoms): 143 s on 16 vCPUs (AMD EPYC).", "CCSD(T) in a triple-zeta basis, and MP2 in a quadruple-zeta one, in the DFT code (16 atoms): 980 s on 32 vCPUs (AMD EPYC).", "CCSD(T) in a triple-zeta basis, and MP2 in a quadruple-zeta one, in the DFT code (12 atoms): 94 s on 8 vCPUs (AMD EPYC).", "PBE0-D3(BJ) single points of the two unrelaxed fragments, in the DFT code (16 atoms): 15 s on 8 vCPUs (AMD EPYC)."]}